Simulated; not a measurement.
{"formula": "EuBrCl", "space_group": "Pnma", "property": "band gap and magnetic moments under pressure", "method": {"name": "r²SCAN+rVV10, from cells of slightly less and more volume with the shape and atoms relaxed, at 0 K", "program": "dft", "known_error": "In our tests of r²SCAN on nine mostly stiff crystals without moments, the gap's dE/d ln V was on average 1.0 eV from the measured one and its dE/dP 7 meV per GPa, though a soft crystal's error per GPa can be many times that, and those tests say nothing of a magnet's slopes."}, "notes": ["The remaining notes are on the crystal's structure and ground state.", "r²SCAN can make the volume of a compound of divalent Eu 5% too small.", "r²SCAN puts europium's filled 4f states too high, so the real gap may be much wider than r²SCAN's.", "r²SCAN+rVV10 can choose the wrong magnetic order, or give one to a crystal that really has none."], "structure": {"cell": {"a": 7.756, "b": 4.491, "c": 9.027}, "sites": [["Eu", "4c", 0.2328, 0.25, 0.126], ["Br", "4c", 0.4723, 0.25, 0.8319], ["Cl", "4c", 0.356, 0.25, 0.4338]], "relaxed_in": "r²SCAN+rVV10", "starting_structure": "a calculated one from the Materials Project"}, "values": {"gap_slope_with_pressure_meV_per_GPa": -71.2, "gap_slope_with_log_volume_eV": 3.07, "least_direct_gap_slope_with_log_volume_eV": 3.03, "log_moment_slope_with_log_volume": 0.0, "hydrostatic_bulk_modulus_GPa": 43.1}, "ground_state": {"method": "r²SCAN+rVV10", "program": "dft", "energy_above_hull_meV_per_atom": 0, "band_gap_eV": 1.15, "magnetic_order": "ferromagnetic"}, "notes_on_the_results": {"notes": ["With 2% less and more volume (steps of 0.02 in ln V), and the shape and atoms relaxed, in the same magnetic order, the pressure changes by +0.90 and −0.82 GPa, which is a bulk modulus of 43.1 GPa. Each 1% of volume changes a by 0.36%, b by 0.37% and c by 0.27%.", "The r²SCAN+rVV10 gap changes by −61 meV when squeezed and by +62 meV when stretched, so dE/d ln V is 3.07 eV and dE/dP is −71.2 meV per GPa.", "The least direct gap changes by −60 meV when squeezed and by +61 meV when stretched, so its dE/d ln V is 3.03 eV and its dE/dP is −70.1 meV per GPa.", "The integral of the spin density's size, which is 2.37 μB per atom, changes by 0.00% when squeezed and by 0.00% when stretched, so d ln m/d ln V is 0.00. The net moment doesn't change."]}, "run_times": {"this_property": ["r²SCAN+rVV10 relaxation in a fixed cell, 6 runs (12 atoms, 120 k-points, spin-polarised): from 19 s (1 step) to 45 s (4 steps) on 16 vCPUs (Intel Xeon), summing to 3.5 min.", "r²SCAN+rVV10 single point with band energies, 3 runs (12 atoms, 120 k-points, bands at 40 k-points, spin-polarised): 22 to 33 s each on 16 vCPUs (Intel Xeon), summing to 84 s.", "Together these used 78 vCPU-minutes."]}}